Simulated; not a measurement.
{"formula": "RhPBr2", "space_group": "P3m1", "property": "spin–orbit splittings at the band edges", "method": {"name": "r²SCAN with spin–orbit coupling", "program": "dft", "known_error": "In our tests on 11 semiconductors with no atom heavier than tellurium, r²SCAN's split-off energies were typically 5% under the measured ones (in Carrier and Wei, arXiv:cond-mat/0403409), while its gaps are usually too narrow, and its spin splittings have had only one test against measurement (Sakano et al., arXiv:1205.3005)."}, "notes": ["The bands, and so the gap, were made self-consistent with spin–orbit coupling, with no atom moved.", "The remaining notes are on the crystal's structure and ground state.", "In our tests on compounds of Rh, Ir, Pd, Pt or Au with oxygen or a halogen, the gap in r²SCAN+rVV10 was typically 30 to 50% narrower than HSE06's, which may itself be too wide."], "values": {"r²SCAN_gap_without_the_coupling_eV": 1.29, "r²SCAN_gap_with_the_coupling_eV": 1.08, "valence_top_at": "A", "conduction_bottom_at": "H", "valence_spin_splitting_meV": 0, "valence_spin_splitting_coefficient_α_eV_Å": "under 0.05", "conduction_spin_splitting_meV": 61}, "structure": {"cell": {"a": 3.552, "c": 8.013}, "sites": [["Rh", "1a", 0, 0, 0], ["P", "1b", "1/3", "2/3", 0.127], ["Br", "1b", "1/3", "2/3", 0.3997], ["Br", "1c", "2/3", "1/3", 0.7862]], "relaxed_in": "r²SCAN+rVV10", "starting_structure": "a calculated one from the Alexandria database"}, "ground_state": {"method": "r²SCAN+rVV10", "program": "dft", "energy_above_hull_meV_per_atom": 0, "magnetic_order": "none"}, "notes_on_the_results": {"notes": ["Without the coupling, neither edge is a threefold level that lies clear of the other bands, so no split-off energy is given.", "Spins at the valence edge: the band's two branches lie within 1 meV of each other. Near A they have no splitting that is linear in k, or one with a coefficient under 0.05 eV Å. The fit gives about 0.005, which is too small to be resolved here.", "Spins at the conduction edge: the band's two branches lie 61 meV apart, with their spins along [0 0 1]. The edge is a valley away from the k-points at which time reversal makes them meet, so it has no linear coefficient."]}, "run_times": {"this_property": ["r²SCAN single point, 2 runs (4 atoms): 5 s (144 k-points) and 6 s (540 k-points) on 4 vCPUs (Intel Xeon).", "r²SCAN single point with band energies, 2 runs (4 atoms, 144 k-points): 4 s (bands at 6 k-points) and 6 s (bands at 71 k-points) on 4 vCPUs (Intel Xeon).", "r²SCAN+SOC single point with band energies (4 atoms, 144 k-points, with a search for the band edges over many further k-points): 7 s on 16 vCPUs (AMD EPYC).", "Together these used 3.3 vCPU-minutes."]}}